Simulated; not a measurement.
{"formula": "La4TiN5", "space_group": "I4", "property": "Bader charges", "method": {"name": "r²SCAN, with Bader's analysis of the density", "program": "our DFT code", "known_error": "In our tests on over 100 crystals, our DFT code's and VASP's mean charges of an element differed by 0.01 e in the median, and by about 0.3 e at most, in perchlorates, where our DFT code's match a calculation with all the electrons."}, "notes": ["Sites are numbered by element in the order of the structure's list, and are given only where an element's atoms differ by 0.05 e or more.", "A Bader charge is not an oxidation state: in a salt it's usually smaller, and in an alloy it also counts how the atoms share the space.", "Our own script averages the atoms' charges, and gives any maximum of the density on a bond between two like atoms of a non-metal or metalloid to those atoms.", "Electrons between the atoms, as in an electride, count as an atom's unless the density has a maximum there."], "structure": {"cell": {"a": 7.928, "c": 5.337}, "sites": [["La", "8c", 0.1098, 0.3004, 0], ["Ti", "2a", 0, 0, 0.4432], ["N", "2a", 0, 0, 0.098], ["N", "8c", 0.0879, 0.2634, 0.4995]], "relaxed_in": "r²SCAN", "starting_structure": "a calculated one from the Alexandria database"}, "values": {"mean_charges_e": {"La": 1.72, "Ti": 1.93, "N": -1.76}, "charges_of_unlike_sites_e": {"N1": -1.65, "N2": -1.79}, "mean_basin_volumes_Å3": {"La": 19.9, "Ti": 9.3, "N": 15.8}}, "ground_state": {"method": "r²SCAN", "program": "our DFT code", "energy_above_hull_meV_per_atom": 102, "magnetic_order": "none"}, "run_times": {"this_property": ["Our DFT code, r²SCAN single point with Bader charges (10 atoms, 640 k-points): 22 s on 4 vCPUs (AMD EPYC)."]}}